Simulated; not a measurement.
{"formula": "ScPdSn", "space_group": "P-62m", "property": "electric field gradients and quadrupole couplings", "method": {"name": "r²SCAN", "program": "our DFT code", "known_error": "In our tests on 74 crystals, 83 quadrupole couplings of various elements lay typically 10% from the measured ones, and within 25% four times in five, though small ones can be far off."}, "notes": ["The gradients are for atoms at rest. Vzz is the tensor's principal value of largest size. A coupling is the size of eQVzz/h, for the isotope's tabulated quadrupole moment Q (Stone, IAEA, INDC(NDS)-0833, 2021). A site's number counts its element's sites in the structure's order.", "Spin–orbit coupling is left out, which can move the gradients at and beside Sn. In our tests it moved some heavy elements' by next to nothing, and Bi's in Bi₂Se₃ by over half.", "The gradient at Pd is what is left of large parts that cancel. In our repeats of gradients over 0.3 × 10²¹ V/m² that passed our other checks, our DFT code's and VASP's sizes differed by over a quarter at 3 of 36 sites of Pd and 12 of 55 of Pt."], "caution": "Some of these results are doubtful; see the notes after them.", "structure": {"cell": {"a": 6.971, "c": 4.243}, "sites": [["Sc", "3f", 0.4373, 0, 0], ["Pd", "3g", 0.755, 0, 0.5], ["Sn", "1a", 0, 0, 0], ["Sn", "2d", "1/3", "2/3", 0.5]], "relaxed_in": "r²SCAN", "starting_structure": "a guess, made by putting other elements into a known structure and scaling its cell"}, "values": {"sites": {"Sc": {"Vzz_1e21_V_per_m2": -1.07, "asymmetry": 0.72, "Vzz_axis": "at right angles to c", "isotope": "45Sc", "quadrupole_coupling_size_MHz": 5.68, "highest_NQR_line_MHz": 1.15}, "Pd": {"Vzz_1e21_V_per_m2": 2.4, "asymmetry": 0.09, "isotope": "105Pd", "quadrupole_coupling_size_MHz": 38.3, "highest_NQR_line_MHz": 11.5}, "Sn1": {"Vzz_1e21_V_per_m2": -8.04, "asymmetry": 0.0}, "Sn2": {"Vzz_1e21_V_per_m2": -10.4, "asymmetry": 0.0}}}, "ground_state": {"method": "r²SCAN", "program": "our DFT code", "energy_above_hull_meV_per_atom": 69, "magnetic_order": "none"}, "notes_on_the_results": {"notes": ["At Pd, Sn1 and Sn2, a coarser mesh of k-points may change the gradient by up to a quarter, or by 0.04 × 10²¹ V/m² where it is small.", "The remaining notes are on the crystal's structure and ground state.", "The crystal lies 69 meV per atom above another structure of this formula, one from the Materials Project in space group P-62c."]}, "run_times": {"this_property": ["Our DFT code, r²SCAN single point with electric field gradients (9 atoms, 2,736 k-points): 28 s on 16 vCPUs (Intel Xeon).", "Our DFT code, r²SCAN single point with electric field gradients (9 atoms, 1,215 k-points): 54 s on 4 vCPUs (Intel Xeon).", "Together these used 11 vCPU-minutes."]}}